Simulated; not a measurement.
{"formula": "Na5RhO4", "space_group": "C2/m", "property": "relaxed structure and formation energy", "method": {"name": "r²SCAN", "program": "dft", "known_error": "On oxides and halides in our tests, it missed measured formation enthalpies by 0.07 eV per atom and volumes by 1% on average. Its competing phases and elements may have used any of our builds. Put on one zero, their energies agreed within 0.13 meV per atom in nine of ten, but about one magnetic run in fifty ended in another state."}, "notes": ["A learned potential took the relaxation's first steps, and DFT finished it. No distortion of lower symmetry was looked for, except any that an order of spins or orbitals brings, so the crystal may be unstable against one.", "The hull is built from a list of measured and predicted phases of these elements, in the same method. Most of those were relaxed by a learned potential and then loosely by DFT, which in a few left the potential's cell as it was.", "In our tests the cohesive energies of 22 transition metals missed by 0.4 eV per atom on average, and a compound carries its elements' errors in proportion.", "A label such as Na1 counts that element's sites, in the structure's order.", "The formation energy is relative to bcc Na, fcc Rh and O₂ molecules.", "Our list of phases has no other structure of this formula, so none was compared.", "Its gap is called direct or indirect in the zone of the magnetic cell, which is twice as large as the crystal's primitive cell and folds its bands.", "The calculation leaves out spin–orbit coupling, which is strong on Rh, and can change or remove the moments, and with them the order and any gap.", "r²SCAN can choose the wrong magnetic order, or give one to a crystal that really has none."], "caution": "Some of these results are doubtful; see the notes after them.", "values": {"formation_energy_eV_per_atom": -1.327, "energy_above_hull_meV_per_atom": 27, "cohesive_energy_eV_per_atom": 3.55, "band_gap_eV": 0.46, "gap_is_direct": true, "least_direct_gap_eV": 0.46, "density_g_per_cm3": 3.3, "volume_Å3_per_atom": 14.2, "magnetic_order": "antiferromagnetic", "kind_of_order_is_decided_in_this_method": true, "net_moment_μB_per_formula_unit": 0.0, "dimensions_of_bonding": 3, "is_polar": false, "nearest_neighbours_Å": {"Rh–O": 1.98, "Na–O": 2.23}, "neighbours": {"Na1": "4 O at 2.23 Å [NaO₄ square, angles 76 to 104°]", "Na2": "4 O (2 at 2.28 and 2 at 2.40 Å) [NaO₄, with angles of 94, 98, 103 and 149°]", "Na3": "4 O (2 at 2.27 and 2 at 2.33 Å) [NaO₄, with angles of 78, 98, 100 and 157°]", "Rh": "4 O at 1.98 Å [RhO₄ square]", "O": "1 Rh at 1.98 Å and 5 Na at 2.23 to 2.40 Å"}, "shortest_distances_of_other_pairs_Å": {"Na–Na": 2.92, "Na–Rh": 3.15}, "lowest_mixture_of_other_formulas": [{"formula": "Na2O", "space_group": "Fm-3m", "share_of_atoms": 0.6, "formation_energy_eV_per_atom": -1.356, "structure_is_from": "the Materials Project"}, {"formula": "NaRhO2", "space_group": "R-3m", "share_of_atoms": 0.4, "formation_energy_eV_per_atom": -1.351, "structure_is_from": "the Materials Project"}], "energy_above_that_mixture_meV_per_atom": 27}, "structure": {"cell": {"a": 5.465, "b": 10.009, "c": 5.497, "beta": 109.15}, "sites": [["Na", "2a", 0, 0, 0], ["Na", "4g", 0, 0.3008, 0], ["Na", "4h", 0, 0.1852, 0.5], ["Rh", "2d", 0, 0.5, 0.5], ["O", "8j", 0.2188, 0.3622, 0.729]], "relaxed_in": "r²SCAN", "before_relaxation": {"source": "a calculated one, made by putting other elements into a structure from the Materials Project or the Crystallography Open Database and relaxing it with the learned potential PET-OMat", "space_group": "C2/m", "cell": {"a": 5.558, "b": 10.128, "c": 5.586, "beta": 109.59}, "sites": [["Na", "2a", 0, 0, 0], ["Na", "4g", 0, 0.302, 0], ["Na", "4h", 0, 0.1837, 0.5], ["Rh", "2d", 0, 0.5, 0.5], ["O", "8j", 0.2164, 0.3618, 0.7273]]}}, "notes_on_the_results": {"notes": ["Through its 4 O, Na1 shares edges with 2 Na and 2 Rh, and corners with 12 Na (Na–O–Na 93 to 167°). Through its 4 O, Na2 shares edges with 5 Na, and corners with 6 Na (Na–O–Na 86 to 151°) and 4 Rh. Through its 4 O, Na3 shares edges with 4 Na and 1 Rh, and corners with 8 Na (Na–O–Na 86 to 167°) and 2 Rh. Through its 4 O, Rh shares edges with 4 Na, and corners with 12 Na.", "Without a U, the gap in r²SCAN of a compound with moments on an open d shell can be several times too narrow."]}, "run_times": {"relaxation_and_ground_state": ["r²SCAN single point, 8 runs: from 5 s (10 atoms, 135 k-points, light settings) to 87 s (10 atoms, 288 k-points, spin-polarised) on 4 vCPUs, summing to 3.3 min.", "r²SCAN single point, 5 runs (20 atoms, spin-polarised, light settings): from 6 s (80 k-points) to 9 s (90 k-points) on 16 vCPUs, summing to 39 s.", "r²SCAN relaxation (10 atoms, 135 k-points, spin-polarised, 5 steps): 18 s on 4 vCPUs (AMD EPYC 9R45).", "r²SCAN single point with band energies (20 atoms, 144 k-points, bands at 274 k-points, spin-polarised): 4 s on one H100 GPU.", "r²SCAN single point with band energies (20 atoms, 144 k-points, bands at 24 k-points, spin-polarised): 2.4 min on 4 vCPUs (Intel Xeon Platinum 8175M).", "Together these used 34 vCPU-minutes and 4 s of an H100."]}}